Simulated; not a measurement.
{"material": "amorphous Ga₀.₉Al₀.₁O₀.₉₁N₀.₃₉ on Si", "family": "amorphous insulators on silicon, germanium and other cubic channels", "design": {"channel": "Si", "host": "Ga", "guest": "Al", "share": 0.1, "nitrogen": 0.3}, "what": "one cell of amorphous Ga₀.₉Al₀.₁O₀.₉₁N₀.₃₉", "formula": "Al6Ga50N22O51", "method": "Quenched from the melt with the learned potential PET-MAD, which also gave the vibrations, and relaxed with its cell in r²SCAN (our DFT code). The gap with vibrations is from one snapshot, so its difference from the gap at rest is noisy. A gap is at Γ. It passes over one filled level for every 20 anions, and up to as many empty ones that are spread over fewer than ten atoms. The optical permittivity is from r²SCAN in VASP.", "check_against_measurements": {"summary": "This method failed its check, against internal photoemission from one group on 12 channels and photoemission from seven groups on silicon. Between channels, a change in the insulator's conduction edge over the channel's valence edge was 0.68 eV off (root mean square), where 0.5 was allowed and predicting no change gives 0.70. A change of insulator was 0.69 eV off for electrons, against 0.64, and 0.87 for holes, against 0.92. Without silica, both were about twice as far off as predicting no change. Against internal photoemission, the conduction edges of insulators other than silica lay 0.5 eV too low on silicon, on average, and 0.5 eV too high on germanium. Barriers for holes were 0.7 eV too high on average, and Al₂O₃'s and HfO₂'s on silicon 0.9 to 2.3 eV too high. Nine of the alloy channels weren't compared, SiGe among them. The channel's gap, which the barrier for electrons subtracts, is unchecked, as are the density, the permittivity and the bonds.", "properties": {}}, "caveats": ["By our own rule, a cell is partly crystallised if its cations' strongest Bragg peak is over half a perfect crystal's. Glassy ones have 0.15 to 0.4 of it, and some lie between.", "The hybrid's gaps of these glasses can miss those of real films by about 2 eV either way. Silica's is 9.9 eV against a measured 8.9 (Afanas'ev and Stesmans, 2000)."], "quench_ps": 14.7, "partly_crystallised": false, "density_g_cm3": 4.565, "optical_permittivity_zz": 3.682, "gap_ev": {"r2scan": 1.897, "hse06": 2.819, "dielectric_dependent_pbe0": 3.73, "dielectric_dependent_pbe0_with_vibrations": 3.62}, "cations": {"Al": {"anions_around": 4.0, "median_bond_angstrom": 1.774}, "Ga": {"anions_around": 4.08, "median_bond_angstrom": 1.898}}, "largest_force_left_ev_angstrom": 0.022, "structure_from_learned_potential": {"lattice_angstrom": [[12.046, 0.0, 0.0], [0.0, 12.046, 0.0], [0.0, 0.0, 12.046]], "sites_fractional": [["O", 0.4956, 0.5371, 0.1235], ["O", 0.5014, 0.6882, 0.3328], ["O", 0.2788, 0.4224, 0.0431], ["O", 0.4898, 0.7925, 0.0712], ["Ga", 0.7562, 0.3407, 0.5739], ["O", 0.9424, 0.2372, 0.8623], ["O", 0.3873, 0.1018, 0.2993], ["Ga", 0.2293, 0.7225, 0.4849], ["O", 0.8609, 0.3517, 0.1855], ["Al", 0.3402, 0.7867, 0.0762], ["Ga", 0.0162, 0.2953, 0.177], ["Ga", 0.1299, 0.8898, 0.9252], ["Ga", 0.8299, 0.6145, 0.4585], ["Ga", 0.3241, 0.4378, 0.4282], ["Ga", 0.6611, 0.4762, 0.8998], ["Ga", 0.5019, 0.6469, 0.0137], ["N", 0.5696, 0.6177, 0.5736], ["O", 0.495, 0.213, 0.718], ["Ga", 0.8296, 0.645, 0.2051], ["Ga", 0.7954, 0.9805, 0.5723], ["O", 0.2073, 0.5812, 0.7243], ["O", 0.8577, 0.1057, 0.3194], ["O", 0.0295, 0.3863, 0.0534], ["N", 0.19, 0.1212, 0.4429], ["Ga", 0.8715, 0.3907, 0.334], ["Ga", 0.7258, 0.7319, 0.876], ["O", 0.1449, 0.6525, 0.3749], ["Ga", 0.3823, 0.4371, 0.1456], ["O", 0.6005, 0.3484, 0.5625], ["O", 0.0517, 0.9126, 0.7785], ["N", 0.8957, 0.5466, 0.3333], ["Al", 0.2453, 0.3326, 0.6409], ["O", 0.2053, 0.2579, 0.245], ["O", 0.7923, 0.2956, 0.4272], ["Ga", 0.0975, 0.4939, 0.7871], ["Ga", 0.3755, 0.0238, 0.9947], ["O", 0.2782, 0.7515, 0.1991], ["N", 0.7199, 0.8776, 0.9528], ["N", 0.778, 0.3934, 0.9413], ["O", 0.4408, 0.3008, 0.1889], ["Al", 0.5138, 0.3521, 0.6838], ["Ga", 0.8741, 0.8886, 0.0062], ["O", 0.2447, 0.8783, 0.4144], ["O", 0.2927, 0.1243, 0.086], ["N", 0.5828, 0.4498, 0.7724], ["O", 0.2412, 0.9875, 0.6597], ["Ga", 0.389, 0.9102, 0.4637], ["O", 0.4051, 0.6348, 0.7675], ["Ga", 0.4587, 0.6673, 0.4778], ["N", 0.684, 0.6844, 0.2018], ["N", 0.8718, 0.6816, 0.848], ["O", 0.892, 0.0212, 0.9311], ["Ga", 0.7496, 0.0152, 0.8657], ["O", 0.3238, 0.4921, 0.2818], ["Ga", 0.5328, 0.3092, 0.3187], ["O", 0.7097, 0.0892, 0.5006], ["O", 0.345, 0.6656, 0.9892], ["Ga", 0.9812, 0.661, 0.9562], ["O", 0.7246, 0.7315, 0.4289], ["N", 0.5875, 0.4513, 0.3435], ["Ga", 0.6139, 0.4904, 0.4917], ["Ga", 0.1768, 0.8584, 0.701], ["Ga", 0.1461, 0.2644, 0.3858], ["O", 0.8985, 0.5844, 0.0775], ["N", 0.5257, 0.9179, 0.3793], ["O", 0.8857, 0.9221, 0.1551], ["Ga", 0.3814, 0.0843, 0.6994], ["Ga", 0.0251, 0.8416, 0.1687], ["O", 0.6093, 0.1715, 0.312], ["N", 0.686, 0.1529, 0.887], ["Ga", 0.2627, 0.6509, 0.859], ["Ga", 0.8845, 0.5928, 0.7225], ["O", 0.281, 0.1936, 0.6387], ["Ga", 0.3615, 0.1516, 0.4508], ["N", 0.0939, 0.974, 0.2258], ["Ga", 0.9677, 0.7996, 0.5792], ["Ga", 0.5429, 0.1463, 0.8468], ["O", 0.6526, 0.9251, 0.2118], ["Ga", 0.9665, 0.0146, 0.7042], ["Ga", 0.9911, 0.1336, 0.9585], ["Ga", 0.6069, 0.8955, 0.0694], ["N", 0.9481, 0.9483, 0.5555], ["O", 0.1217, 0.7676, 0.5897], ["O", 0.7672, 0.4901, 0.5308], ["N", 0.4217, 0.0535, 0.8509], ["Ga", 0.8758, 0.432, 0.0506], ["O", 0.8143, 0.0136, 0.7251], ["O", 0.0335, 0.1517, 0.6678], ["Al", 0.0313, 0.6084, 0.2926], ["Ga", 0.5816, 0.5756, 0.2507], ["O", 0.1439, 0.3472, 0.7428], ["Ga", 0.1611, 0.1034, 0.5981], ["Ga", 0.1677, 0.9917, 0.3572], ["O", 0.1201, 0.0432, 0.9549], ["N", 0.6183, 0.6245, 0.921], ["O", 0.6581, 0.729, 0.7361], ["Ga", 0.5809, 0.0005, 0.5031], ["N", 0.1169, 0.5789, 0.923], ["Ga", 0.9371, 0.0539, 0.2108], ["N", 0.012, 0.1549, 0.1134], ["O", 0.2227, 0.7994, 0.8322], ["N", 0.0185, 0.8098, 0.0115], ["O", 0.8226, 0.277, 0.6913], ["O", 0.2023, 0.3611, 0.4965], ["O", 0.9628, 0.7304, 0.2499], ["N", 0.3267, 0.5788, 0.499], ["O", 0.373, 0.4042, 0.655], ["Ga", 0.6864, 0.7394, 0.5845], ["Al", 0.7441, 0.1637, 0.3773], ["Al", 0.3329, 0.2015, 0.2029], ["O", 0.2744, 0.9054, 0.0219], ["Ga", 0.9834, 0.3054, 0.7254], ["N", 0.9645, 0.4642, 0.7159], ["N", 0.4341, 0.0464, 0.5479], ["O", 0.0172, 0.3246, 0.3312], ["O", 0.1199, 0.5574, 0.1871], ["O", 0.4052, 0.2999, 0.4195], ["N", 0.8658, 0.687, 0.5939], ["O", 0.5002, 0.0157, 0.0924], ["O", 0.3706, 0.7809, 0.544], ["Ga", 0.5582, 0.6063, 0.7473], ["Ga", 0.1451, 0.4882, 0.0477], ["O", 0.6666, 0.8964, 0.5823], ["Ga", 0.6272, 0.7955, 0.3107], ["Ga", 0.5315, 0.0257, 0.2553], ["Ga", 0.2463, 0.621, 0.2553], ["Ga", 0.7849, 0.268, 0.8509], ["Ga", 0.1514, 0.0695, 0.1065], ["Ga", 0.3403, 0.5587, 0.6538]]}, "structure_after_r2scan": {"lattice_angstrom": [[11.899, -0.007, 0.163], [-0.007, 12.053, -0.028], [0.163, -0.028, 12.106]], "sites_fractional": [["O", 0.4949, 0.5374, 0.1252], ["O", 0.4987, 0.6881, 0.3339], ["O", 0.2813, 0.4196, 0.0435], ["O", 0.4892, 0.7903, 0.0722], ["Ga", 0.7565, 0.3423, 0.5777], ["O", 0.9416, 0.2375, 0.8641], ["O", 0.3906, 0.0995, 0.2981], ["Ga", 0.2284, 0.7195, 0.4858], ["O", 0.857, 0.3531, 0.1885], ["Al", 0.3383, 0.7867, 0.075], ["Ga", 0.0121, 0.2959, 0.1769], ["Ga", 0.1299, 0.891, 0.9238], ["Ga", 0.8302, 0.6166, 0.458], ["Ga", 0.3247, 0.4371, 0.4282], ["Ga", 0.6617, 0.4764, 0.8982], ["Ga", 0.5005, 0.6452, 0.0146], ["N", 0.5703, 0.6178, 0.5737], ["O", 0.4928, 0.2137, 0.7181], ["Ga", 0.831, 0.6456, 0.207], ["Ga", 0.7949, 0.9847, 0.576], ["O", 0.2039, 0.5838, 0.7223], ["O", 0.8622, 0.1041, 0.3245], ["O", 0.0288, 0.3864, 0.0539], ["N", 0.19, 0.1204, 0.4408], ["Ga", 0.8697, 0.3931, 0.3363], ["Ga", 0.7265, 0.7327, 0.8738], ["O", 0.1455, 0.6511, 0.3758], ["Ga", 0.3831, 0.4328, 0.1461], ["O", 0.5999, 0.3494, 0.5619], ["O", 0.0498, 0.9128, 0.7804], ["N", 0.8956, 0.5482, 0.332], ["Al", 0.2446, 0.3319, 0.6393], ["O", 0.2102, 0.2547, 0.2464], ["O", 0.7937, 0.2954, 0.4306], ["Ga", 0.0954, 0.4937, 0.7874], ["Ga", 0.3779, 0.0219, 0.9929], ["O", 0.2739, 0.7521, 0.1981], ["N", 0.7208, 0.8766, 0.9529], ["N", 0.7733, 0.3911, 0.9474], ["O", 0.4467, 0.2989, 0.1872], ["Al", 0.513, 0.3526, 0.6845], ["Ga", 0.8743, 0.8896, 0.007], ["O", 0.244, 0.8777, 0.413], ["O", 0.2967, 0.1247, 0.0846], ["N", 0.5854, 0.4488, 0.7715], ["O", 0.2388, 0.9879, 0.6586], ["Ga", 0.3874, 0.9099, 0.4645], ["O", 0.4038, 0.6337, 0.7661], ["Ga", 0.4597, 0.6676, 0.4795], ["N", 0.6843, 0.6861, 0.2012], ["N", 0.8745, 0.6811, 0.8465], ["O", 0.8908, 0.0234, 0.9333], ["Ga", 0.7477, 0.0159, 0.8703], ["O", 0.3232, 0.4891, 0.2826], ["Ga", 0.5366, 0.3095, 0.3166], ["O", 0.7091, 0.0913, 0.5035], ["O", 0.3432, 0.6658, 0.9881], ["Ga", 0.9808, 0.6604, 0.9559], ["O", 0.7252, 0.7328, 0.4276], ["N", 0.5914, 0.452, 0.3423], ["Ga", 0.6151, 0.4897, 0.4905], ["Ga", 0.1765, 0.8575, 0.7011], ["Ga", 0.1448, 0.2635, 0.3848], ["O", 0.8968, 0.5842, 0.0767], ["N", 0.5276, 0.9172, 0.3799], ["O", 0.8861, 0.9223, 0.155], ["Ga", 0.3785, 0.0843, 0.6978], ["Ga", 0.027, 0.8422, 0.1665], ["O", 0.6136, 0.1714, 0.3124], ["N", 0.6812, 0.1531, 0.8919], ["Ga", 0.2618, 0.6514, 0.8579], ["Ga", 0.8866, 0.5954, 0.7185], ["O", 0.2802, 0.1932, 0.6343], ["Ga", 0.3608, 0.1514, 0.4501], ["N", 0.0949, 0.9751, 0.2241], ["Ga", 0.9666, 0.8026, 0.5787], ["Ga", 0.5407, 0.1457, 0.843], ["O", 0.6536, 0.9255, 0.2091], ["Ga", 0.9658, 0.0153, 0.7078], ["Ga", 0.9915, 0.135, 0.9596], ["Ga", 0.6065, 0.8936, 0.0695], ["N", 0.9492, 0.9511, 0.5588], ["O", 0.1202, 0.7676, 0.5911], ["O", 0.7698, 0.4901, 0.5301], ["N", 0.4199, 0.0506, 0.847], ["Ga", 0.8732, 0.4316, 0.0525], ["O", 0.8113, 0.0162, 0.728], ["O", 0.0318, 0.1527, 0.6685], ["Al", 0.0331, 0.6102, 0.2921], ["Ga", 0.5803, 0.5765, 0.2504], ["O", 0.1431, 0.3473, 0.744], ["Ga", 0.1592, 0.1021, 0.5949], ["Ga", 0.1688, 0.9909, 0.3544], ["O", 0.1217, 0.0439, 0.9547], ["N", 0.6169, 0.6242, 0.9174], ["O", 0.6595, 0.7294, 0.7356], ["Ga", 0.5814, 0.9997, 0.5027], ["N", 0.1177, 0.5769, 0.923], ["Ga", 0.9393, 0.0526, 0.2119], ["N", 0.0119, 0.1559, 0.1134], ["O", 0.2239, 0.8001, 0.8304], ["N", 0.0187, 0.8093, 0.0105], ["O", 0.8201, 0.2782, 0.6947], ["O", 0.2009, 0.3594, 0.497], ["O", 0.9649, 0.7314, 0.2491], ["N", 0.3263, 0.5779, 0.499], ["O", 0.3728, 0.4048, 0.6538], ["Ga", 0.6865, 0.741, 0.5842], ["Al", 0.7462, 0.1645, 0.3806], ["Al", 0.3384, 0.198, 0.2021], ["O", 0.2741, 0.905, 0.0214], ["Ga", 0.9821, 0.3047, 0.7263], ["N", 0.9618, 0.4635, 0.7173], ["N", 0.4324, 0.0464, 0.5458], ["O", 0.0172, 0.3259, 0.3298], ["O", 0.123, 0.5578, 0.1861], ["O", 0.4066, 0.299, 0.4174], ["N", 0.8639, 0.6893, 0.5922], ["O", 0.5011, 0.0139, 0.0902], ["O", 0.3684, 0.7812, 0.5447], ["Ga", 0.5589, 0.6054, 0.7484], ["Ga", 0.1467, 0.4876, 0.0468], ["O", 0.666, 0.8974, 0.5828], ["Ga", 0.6273, 0.7959, 0.3107], ["Ga", 0.5345, 0.0254, 0.2562], ["Ga", 0.25, 0.62, 0.2551], ["Ga", 0.7828, 0.2671, 0.855], ["Ga", 0.1528, 0.0719, 0.105], ["Ga", 0.3395, 0.5588, 0.6526]]}, "run_times": ["r²SCAN and HSE06 on the channel's crystal in our DFT code (8 atoms): 26 s on 16 vCPUs (Intel Xeon).", "melt, quench and vibrations of the glass with PET-MAD, 6 runs (129 atoms): 1,239 to 4,733 s each on 4 vCPUs (AMD EPYC, Intel Xeon).", "r²SCAN relaxation of the glass in our DFT code, 6 runs (129 atoms): 116 to 1,002 s each on 16 vCPUs (AMD EPYC, Intel Xeon).", "levels of the glass in our DFT code, once with HSE06 and twice with dielectric-dependent PBE0, 6 runs (129 atoms): 725 to 1,958 s each on 16 vCPUs (AMD EPYC, Intel Xeon).", "melt and quench of the insulator on the channel with PET-MAD, 10 runs (247 atoms): 1,056 to 2,145 s each on 16 vCPUs (AMD EPYC).", "r²SCAN relaxation of the stack in our DFT code, 10 runs (247 atoms): 146 to 595 s each on 16 vCPUs (AMD EPYC, Intel Xeon)."]}